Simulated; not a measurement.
{"formula": "ScTi4Co5", "space_group": "P4/mmm", "property": "magnetocrystalline anisotropy and orbital moments", "method": {"name": "r²SCAN with spin–orbit coupling, in the projected form, by second variation, summed by tetrahedra", "program": "dft", "known_error": "On 20 ferromagnetic metals in our tests, given their measured structures and orders, it had the measured easy direction for 16 and the anisotropy constant within a factor of two for 10, but another order can reverse its sign. r²SCAN has no unique form for spins that can tilt. On 60 random magnets with small cells, in the DFT code but with smearing, older PAW data and coarser k-meshes, the spin–orbit part in its multicollinear form, which we trust less, differed from the projected form's by a median of 21%, and had the other sign for 6. In the projected form, second variation came within 10% of self-consistent runs for 56 of the 58 of those that had both."}, "notes": ["The anisotropy is for 0 K, and includes the dipolar energy. We haven't tested the orbital moments against measurements.", "An element's sites are numbered as they come in the structure.", "The remaining notes are on the crystal's structure and ground state.", "r²SCAN puts the magnetic metals Cr, Fe and Co too low in energy beside many of their compounds, so one that has been made can seem unstable, most of all where that element is among its competing phases.", "r²SCAN can give a metal moments that are too large, or that the real one lacks, and can choose the wrong order."], "values": {"anisotropy_constant_MJ_per_m3": -0.07, "anisotropy_energy_meV_per_magnetic_atom": -0.012, "easy_plane_at_right_angles_to": "c", "direction_is_clear_of_the_k_point_error": true, "field_that_turns_it_out_of_the_plane_T": 0.56, "spin_magnetisation_T": 0.32, "orbital_moments_μB": {"spins along c": {"Sc": -0.008, "Ti1": -0.013, "Ti2": -0.013, "Co1": 0.044, "Co2": 0.041, "Co3": 0.043}, "spins along a": {"Sc": -0.008, "Ti1": -0.014, "Ti2": -0.013, "Co1": 0.044, "Co2": 0.043, "Co3": 0.043}}}, "structure": {"cell": {"a": 3.013, "c": 15.179}, "sites": [["Sc", "1a", 0, 0, 0], ["Ti", "2g", 0, 0, 0.2047], ["Ti", "2g", 0, 0, 0.402], ["Co", "1d", 0.5, 0.5, 0.5], ["Co", "2h", 0.5, 0.5, 0.1147], ["Co", "2h", 0.5, 0.5, 0.3054]], "relaxed_in": "r²SCAN", "starting_structure": "a calculated one from the Alexandria database"}, "ground_state": {"method": "r²SCAN", "program": "dft", "energy_above_hull_meV_per_atom": 2, "magnetic_order": "ferromagnetic"}, "notes_on_the_results": {"notes": ["Spin–orbit coupling is added to the collinear state by second variation. In r²SCAN the spin moments within atomic spheres are Sc −0.24, Ti1 −0.35, Ti2 −0.33, Co1 1.45, Co2 1.31, Co3 1.40 μB. The magnetic atoms are taken to be those of Co1, Co2 and Co3.", "The spins lie in the plane at right angles to c. Along c they cost 0.0121 meV per magnetic atom more, so K = −0.070 MJ/m³, to within about 0.005 from the k-points and how they are summed.", "In meV per magnetic atom, the energy along a less that along c is made of −0.0127 from spin–orbit coupling in second variation with smearing, +0.0005 from removing the smearing and +0.0002 from the dipolar fields between the atoms (without a sample's shape). Half the change in each element's spin–orbit energy is Sc −0.0005, Ti −0.0010, Co −0.0110. That splits what two elements cause together equally between them, and would add up to the first part if second order were exact.", "Orbital moments are means over a site's atoms, projected on orthogonalised (Löwdin) atomic orbitals, in second variation, and positive where parallel to the atom's spin.", "As a magnet it has no easy axis, and so no magnetic hardness.", "The dipolar part is summed over the spin density of the run without spin–orbit coupling. It leaves out each atom's field on itself, taking an atom to be all the points that lie nearest to it.", "In its projected form, r²SCAN sees the spin density only along the direction that is being tested, so a tilt of the spins away from that direction has no exchange field.", "The finest k-mesh has 2,304 points. The directions' energies are summed on it by tetrahedra, which have no smearing but converge more slowly with the k-mesh. The density, the spin and orbital moments and the elements' shares have a Gaussian smearing of 0.1 eV. The PAW data and the cutoff, of 561 eV, are the defaults of the DFT code."]}, "run_times": {"this_property": ["r²SCAN single point (10 atoms, 288 k-points, spin-polarised): 20 s on 4 vCPUs (Intel Xeon).", "NumPy and SciPy, dipolar sum over the spin density: 5 s on 4 vCPUs (Intel Xeon).", "r²SCAN single point with force-theorem magnetic anisotropy, continued from the converged state (10 atoms, 288 k-points, 2,304-point k-mesh for the non-self-consistent bands, spin-polarised): 4.4 min on 4 vCPUs (Intel Xeon).", "Together these used 19 vCPU-minutes."]}}